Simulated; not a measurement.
{"formula": "HgSe", "space_group": "F-43m", "property": "the elastic constants, and the bulk, shear and Young's moduli, in a hybrid", "method": {"name": "small strains in a hybrid, starting from the crystal as relaxed in PBE0", "program": "dft", "run_in": "PBE0", "as_run": ["The DFT code strained the relaxed crystal in PBE0. Its stresses are corrected for a coarse k-mesh by runs of r²SCAN. r²SCAN has next to no gap there, so that correction is rough. With unscreened exchange a metal's shear constants may be further off."], "in_general": "The crystal is strained slightly along each independent direction, in the hybrid that relaxed it and its own magnetic order. Each cell's atoms are relaxed on a coarse k-mesh, and r²SCAN's change of stress on a fine one corrects for that, except in a magnetic or correlated insulator, or where a strain nearly closes r²SCAN's gap. The moduli are Hill's means at 0 K. The DFT code relaxes the crystal and each strained cell's atoms, and gives the stresses. Our own scripts combine them and fit the constants."}, "caution": "Some of these results are doubtful; see the notes after them.", "values": {"bulk_modulus_in_GPa": 51, "shear_modulus_in_GPa": 16, "Young's_modulus_in_GPa": 44}, "structure": {"cell": {"a": 6.174}, "sites": [["Hg", "4a", 0, 0, 0], ["Se", "4c", 0.25, 0.25, 0.25]], "relaxed_in": "PBE0", "starting_structure": "a measured one from the Crystallography Open Database"}, "notes_on_the_results": {"notes": ["The DFT code strained the relaxed crystal in PBE0. Its stresses are corrected for a coarse k-mesh by runs of r²SCAN. r²SCAN has next to no gap there, so that correction is rough. With unscreened exchange a metal's shear constants may be further off.", "Elastic constants in GPa (atoms relaxed under strains of about 2%): C₁₁ = 63.2, C₁₂ = 45.2, C₄₄ = 24.4.", "A polycrystal, by Hill's mean: bulk modulus 51.2 GPa, shear modulus 16.3 GPa, Young's modulus 44.3 GPa, Poisson's ratio 0.36.", "With 1,000 k-points on the coarse mesh in place of 729, the bulk and shear moduli are 51.2 and 16.4 GPa, and single strains' stiffnesses move by up to 1%.", "Held at the hybrid's lattice and not its own, and with its atoms relaxed, r²SCAN gives a bulk modulus of 51.1 GPa and a shear modulus of 13.5 GPa."], "on_the_method": {"caveats": ["With 1,000 k-points on the coarse mesh in place of 729, the bulk and shear moduli are 51.2 and 16.4 GPa, and single strains' stiffnesses move by up to 1%."]}}, "run_times": {"this_calculation": ["r²SCAN relaxation in a fixed cell for the elastic constants (2 atoms, 19×19×19 k-mesh, 1 step): 31 s on 4 vCPUs (AMD EPYC).", "r²SCAN relaxation in a fixed cell for the elastic constants, 2 runs (2 atoms, 19×19×19 k-mesh, 3 steps): 32 to 49 s each on 16 vCPUs (AMD EPYC).", "PBE0 relaxation in a fixed cell for the elastic constants, 2 runs (2 atoms, 9×9×9 k-mesh, 4 steps): 3.7 to 5.0 min each on 16 vCPUs (Intel Xeon).", "r²SCAN single point for the elastic constants, 6 runs (2 atoms): from 4 s (9×9×9 k-mesh) to 23 s (19×19×19 k-mesh) on 4 vCPUs (AMD EPYC), summing to 66 s.", "PBE0 single point for the elastic constants, 2 runs (2 atoms, 10×10×10 k-mesh): 69 to 71 s each on 16 vCPUs (Intel Xeon).", "Together these used 3.4 vCPU-hours."]}}